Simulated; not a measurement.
{"material": "amorphous Al₂Hf₂O₇ on InGaAs₂", "family": "amorphous insulators on silicon, germanium and other cubic channels", "design": {"channel": "InGaAs2", "host": "Al", "guest": "Hf", "share": 0.5, "nitrogen": 0}, "what": "one cell of amorphous Al₂Hf₂O₇", "formula": "Al20Hf20O70", "method": "Quenched from the melt with the learned potential PET-MAD, which also gave the vibrations, and relaxed with its cell in r²SCAN (our DFT code). The gap with vibrations is from one snapshot, so its difference from the gap at rest is noisy. A gap is at Γ. It passes over one filled level for every 20 anions, and up to as many empty ones that are spread over fewer than ten atoms. The optical permittivity is from r²SCAN in VASP.", "check_against_measurements": {"summary": "This method failed its check, against internal photoemission from one group on 12 channels and photoemission from seven groups on silicon. Between channels, a change in the insulator's conduction edge over the channel's valence edge was 0.68 eV off (root mean square), where 0.5 was allowed and predicting no change gives 0.70. A change of insulator was 0.69 eV off for electrons, against 0.64, and 0.87 for holes, against 0.92. Without silica, both were about twice as far off as predicting no change. Against internal photoemission, the conduction edges of insulators other than silica lay 0.5 eV too low on silicon, on average, and 0.5 eV too high on germanium. Barriers for holes were 0.7 eV too high on average, and Al₂O₃'s and HfO₂'s on silicon 0.9 to 2.3 eV too high. Nine of the alloy channels weren't compared, SiGe among them. The channel's gap, which the barrier for electrons subtracts, is unchecked, as are the density, the permittivity and the bonds.", "properties": {}}, "caveats": ["By our own rule, a cell is partly crystallised if its cations' strongest Bragg peak is over half a perfect crystal's. Glassy ones have 0.15 to 0.4 of it, and some lie between.", "The hybrid's gaps of these glasses can miss those of real films by about 2 eV either way. Silica's is 9.9 eV against a measured 8.9 (Afanas'ev and Stesmans, 2000)."], "quench_ps": 14.7, "partly_crystallised": false, "density_g_cm3": 6.527, "optical_permittivity_zz": 3.569, "gap_ev": {"r2scan": 4.743, "hse06": 5.82, "dielectric_dependent_pbe0": 6.867, "dielectric_dependent_pbe0_with_vibrations": 6.683}, "cations": {"Al": {"anions_around": 4.35, "median_bond_angstrom": 1.793}, "Hf": {"anions_around": 6.65, "median_bond_angstrom": 2.139}}, "largest_force_left_ev_angstrom": 0.046, "structure_from_learned_potential": {"lattice_angstrom": [[10.991, 0.0, 0.0], [0.0, 10.991, 0.0], [0.0, 0.0, 10.991]], "sites_fractional": [["Al", 0.1361, 0.9908, 0.7273], ["O", 0.4941, 0.3355, 0.2952], ["O", 0.287, 0.9696, 0.6879], ["Hf", 0.5353, 0.3613, 0.4867], ["O", 0.6627, 0.0729, 0.968], ["Hf", 0.7334, 0.8661, 0.3512], ["O", 0.0309, 0.0569, 0.626], ["O", 0.261, 0.7887, 0.5281], ["Hf", 0.2431, 0.7274, 0.7659], ["O", 0.7484, 0.6722, 0.0808], ["O", 0.2175, 0.6919, 0.1315], ["O", 0.0999, 0.6624, 0.3728], ["O", 0.3886, 0.2278, 0.4789], ["Hf", 0.0026, 0.499, 0.6686], ["O", 0.0491, 0.3471, 0.5708], ["Al", 0.6204, 0.0168, 0.1049], ["O", 0.8687, 0.2229, 0.3586], ["Hf", 0.5531, 0.3719, 0.8555], ["O", 0.4819, 0.7143, 0.1517], ["O", 0.4468, 0.0133, 0.5164], ["Hf", 0.1312, 0.5354, 0.2377], ["O", 0.6469, 0.2325, 0.763], ["O", 0.6827, 0.4658, 0.7671], ["Hf", 0.7399, 0.6136, 0.8694], ["O", 0.3769, 0.6299, 0.6753], ["Al", 0.7872, 0.1655, 0.475], ["O", 0.8058, 0.001, 0.4655], ["Al", 0.6136, 0.0861, 0.8218], ["O", 0.0165, 0.7512, 0.9664], ["Hf", 0.381, 0.118, 0.6559], ["O", 0.087, 0.8376, 0.7449], ["O", 0.8911, 0.8759, 0.263], ["Hf", 0.2215, 0.4156, 0.9409], ["Al", 0.1097, 0.7314, 0.5166], ["Hf", 0.2012, 0.2926, 0.4859], ["O", 0.2362, 0.2444, 0.9874], ["Al", 0.0212, 0.5892, 0.9452], ["Al", 0.3639, 0.4681, 0.6855], ["O", 0.9347, 0.6255, 0.7974], ["O", 0.4359, 0.7764, 0.3799], ["O", 0.4621, 0.9736, 0.1031], ["O", 0.8892, 0.5742, 0.5546], ["Al", 0.9454, 0.2816, 0.2408], ["O", 0.208, 0.3705, 0.3049], ["O", 0.9745, 0.4451, 0.2756], ["Hf", 0.6352, 0.3124, 0.1396], ["Al", 0.3584, 0.8966, 0.4587], ["O", 0.0933, 0.4883, 0.0571], ["O", 0.6462, 0.4936, 0.1878], ["O", 0.9678, 0.6778, 0.1851], ["Al", 0.701, 0.8472, 0.6688], ["Al", 0.93, 0.9546, 0.5589], ["O", 0.1539, 0.1374, 0.4073], ["Al", 0.3473, 0.3457, 0.222], ["O", 0.6244, 0.194, 0.4574], ["O", 0.3736, 0.4401, 0.8433], ["Al", 0.7536, 0.33, 0.6836], ["O", 0.0493, 0.1785, 0.1633], ["O", 0.4852, 0.2836, 0.0298], ["O", 0.537, 0.5517, 0.4753], ["O", 0.3056, 0.4545, 0.5341], ["Hf", 0.864, 0.8322, 0.0752], ["Hf", 0.8318, 0.5486, 0.2048], ["O", 0.955, 0.2283, 0.9303], ["O", 0.48, 0.3575, 0.6652], ["O", 0.8024, 0.7977, 0.8963], ["O", 0.6177, 0.1446, 0.2072], ["O", 0.102, 0.0913, 0.843], ["Hf", 0.1814, 0.0693, 0.2482], ["Al", 0.8574, 0.3484, 0.9673], ["O", 0.3426, 0.1797, 0.2083], ["O", 0.9875, 0.9647, 0.0295], ["O", 0.2273, 0.2119, 0.6558], ["O", 0.1743, 0.5991, 0.8696], ["O", 0.7055, 0.8919, 0.1466], ["Hf", 0.7172, 0.6069, 0.5276], ["O", 0.2777, 0.8246, 0.9128], ["Al", 0.0199, 0.7926, 0.3065], ["Al", 0.4575, 0.8673, 0.2365], ["O", 0.8625, 0.8713, 0.6791], ["Al", 0.9384, 0.7926, 0.803], ["O", 0.127, 0.8923, 0.2348], ["Al", 0.3534, 0.6197, 0.1629], ["O", 0.8891, 0.3734, 0.765], ["O", 0.6969, 0.3385, 0.9677], ["O", 0.6175, 0.967, 0.7214], ["O", 0.2142, 0.0286, 0.0564], ["Hf", 0.1581, 0.8471, 0.0451], ["O", 0.8307, 0.3349, 0.1381], ["O", 0.6825, 0.7957, 0.5133], ["Hf", 0.3728, 0.6289, 0.4739], ["O", 0.5741, 0.9506, 0.3189], ["O", 0.5776, 0.5631, 0.9492], ["O", 0.445, 0.1244, 0.8355], ["O", 0.3413, 0.9718, 0.3136], ["Hf", 0.3736, 0.1282, 0.0128], ["O", 0.6899, 0.6883, 0.7062], ["O", 0.317, 0.5744, 0.3116], ["Al", 0.0564, 0.1172, 0.0008], ["O", 0.1294, 0.6267, 0.632], ["O", 0.8758, 0.5116, 0.9823], ["Al", 0.5997, 0.6191, 0.0965], ["O", 0.7053, 0.4058, 0.5415], ["O", 0.7631, 0.6569, 0.3436], ["O", 0.1137, 0.384, 0.7966], ["Hf", 0.0151, 0.2262, 0.7315], ["O", 0.0102, 0.8457, 0.4706], ["O", 0.3331, 0.4671, 0.1099], ["Hf", 0.4861, 0.1191, 0.3506], ["O", 0.8419, 0.2035, 0.6228]]}, "structure_after_r2scan": {"lattice_angstrom": [[11.283, 0.012, -0.006], [0.012, 10.79, 0.013], [-0.006, 0.013, 10.928]], "sites_fractional": [["Al", 0.1373, 0.9956, 0.7243], ["O", 0.4933, 0.3374, 0.2985], ["O", 0.2844, 0.9529, 0.6969], ["Hf", 0.5388, 0.3597, 0.4895], ["O", 0.6688, 0.0754, 0.9667], ["Hf", 0.7333, 0.8666, 0.3492], ["O", 0.0311, 0.0603, 0.624], ["O", 0.2571, 0.7865, 0.5147], ["Hf", 0.2409, 0.7367, 0.7647], ["O", 0.7448, 0.6729, 0.0757], ["O", 0.2175, 0.6904, 0.1379], ["O", 0.0935, 0.6595, 0.3666], ["O", 0.3969, 0.2258, 0.4862], ["Hf", 0.003, 0.4995, 0.6685], ["O", 0.0549, 0.3401, 0.5774], ["Al", 0.6217, 0.0171, 0.102], ["O", 0.8704, 0.2216, 0.3622], ["Hf", 0.5535, 0.3854, 0.8536], ["O", 0.479, 0.7112, 0.147], ["O", 0.4393, 0.0016, 0.5113], ["Hf", 0.1319, 0.5283, 0.2391], ["O", 0.6412, 0.2374, 0.7617], ["O", 0.6878, 0.473, 0.7626], ["Hf", 0.7446, 0.618, 0.8713], ["O", 0.3725, 0.6373, 0.6741], ["Al", 0.7843, 0.1664, 0.4765], ["O", 0.8058, 0.0004, 0.4684], ["Al", 0.6124, 0.0892, 0.8229], ["O", 0.017, 0.7523, 0.9669], ["Hf", 0.3856, 0.098, 0.6595], ["O", 0.0842, 0.8412, 0.7461], ["O", 0.8888, 0.8835, 0.2657], ["Hf", 0.2202, 0.4177, 0.9392], ["Al", 0.1109, 0.7291, 0.5099], ["Hf", 0.2079, 0.2855, 0.4979], ["O", 0.2376, 0.2433, 0.9841], ["Al", 0.0227, 0.5888, 0.9441], ["Al", 0.3632, 0.4736, 0.6881], ["O", 0.9346, 0.6259, 0.7974], ["O", 0.4344, 0.7713, 0.3721], ["O", 0.468, 0.9745, 0.0972], ["O", 0.8847, 0.568, 0.5575], ["Al", 0.941, 0.2795, 0.2401], ["O", 0.2068, 0.364, 0.3111], ["O", 0.9734, 0.4443, 0.2698], ["Hf", 0.635, 0.3128, 0.1333], ["Al", 0.3519, 0.8918, 0.4429], ["O", 0.0955, 0.4893, 0.0577], ["O", 0.6472, 0.4942, 0.1865], ["O", 0.9584, 0.6856, 0.1817], ["Al", 0.7046, 0.8545, 0.6654], ["Al", 0.931, 0.956, 0.5579], ["O", 0.1721, 0.126, 0.4153], ["Al", 0.3474, 0.3508, 0.2325], ["O", 0.625, 0.1886, 0.4562], ["O", 0.3706, 0.4433, 0.8453], ["Al", 0.7522, 0.3321, 0.6866], ["O", 0.0507, 0.1812, 0.1661], ["O", 0.4907, 0.2847, 0.021], ["O", 0.5389, 0.5535, 0.4778], ["O", 0.3026, 0.4536, 0.5393], ["Hf", 0.866, 0.836, 0.0766], ["Hf", 0.8311, 0.5491, 0.2005], ["O", 0.9505, 0.2246, 0.9342], ["O", 0.4858, 0.3758, 0.6671], ["O", 0.8082, 0.8031, 0.8969], ["O", 0.6156, 0.1452, 0.2062], ["O", 0.0987, 0.0918, 0.8438], ["Hf", 0.1839, 0.0727, 0.2478], ["Al", 0.8552, 0.349, 0.9637], ["O", 0.3455, 0.1837, 0.2076], ["O", 0.9901, 0.9668, 0.0332], ["O", 0.2408, 0.1985, 0.6614], ["O", 0.1701, 0.5999, 0.8648], ["O", 0.7078, 0.8928, 0.1467], ["Hf", 0.7165, 0.6061, 0.5323], ["O", 0.2745, 0.8205, 0.9191], ["Al", 0.014, 0.7962, 0.3059], ["Al", 0.4603, 0.8655, 0.2293], ["O", 0.8625, 0.876, 0.6796], ["Al", 0.94, 0.7963, 0.8032], ["O", 0.1228, 0.8953, 0.2381], ["Al", 0.3517, 0.6182, 0.1653], ["O", 0.885, 0.3737, 0.7713], ["O", 0.6984, 0.3473, 0.9634], ["O", 0.6155, 0.9724, 0.7164], ["O", 0.2162, 0.0277, 0.0579], ["Hf", 0.1552, 0.8454, 0.0487], ["O", 0.826, 0.3304, 0.1379], ["O", 0.6833, 0.7968, 0.5129], ["Hf", 0.3766, 0.6273, 0.474], ["O", 0.5731, 0.9468, 0.3167], ["O", 0.5784, 0.5675, 0.9446], ["O", 0.4471, 0.1138, 0.8379], ["O", 0.3429, 0.968, 0.299], ["Hf", 0.3737, 0.1302, 0.0133], ["O", 0.6949, 0.6953, 0.7086], ["O", 0.3185, 0.5643, 0.3138], ["Al", 0.0568, 0.1182, 0.0026], ["O", 0.1261, 0.6269, 0.6293], ["O", 0.8804, 0.5132, 0.9873], ["Al", 0.5994, 0.6203, 0.0941], ["O", 0.7059, 0.4016, 0.5398], ["O", 0.7632, 0.6577, 0.3432], ["O", 0.1058, 0.3799, 0.8025], ["Hf", 0.0044, 0.2244, 0.7375], ["O", 0.0091, 0.8442, 0.4711], ["O", 0.3307, 0.4636, 0.1103], ["Hf", 0.4874, 0.118, 0.35], ["O", 0.8378, 0.2025, 0.6267]]}, "run_times": ["r²SCAN and HSE06 on the channel's crystal in our DFT code (8 atoms): 279 s on 16 vCPUs (AMD EPYC).", "melt, quench and vibrations of the glass with PET-MAD, 6 runs (110 atoms): 1,183 to 3,055 s each on 4 vCPUs (AMD EPYC, Intel Xeon).", "r²SCAN relaxation of the glass in our DFT code, 6 runs (110 atoms): 103 to 421 s each on 16 vCPUs (AMD EPYC, Intel Xeon).", "levels of the glass in our DFT code, once with HSE06 and twice with dielectric-dependent PBE0, 6 runs (110 atoms): 289 to 497 s each on 16 vCPUs (AMD EPYC).", "melt and quench of the insulator on the channel with PET-MAD, 10 runs (254 atoms): 557 to 2,826 s each on 16 vCPUs (AMD EPYC, Intel Xeon).", "r²SCAN relaxation of the stack in our DFT code, 10 runs (254 atoms): 331 to 510 s each on 16 vCPUs (AMD EPYC, Intel Xeon)."]}